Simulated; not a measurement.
{"film": "amorphous Ga₂O₃", "gas": "H₂", "method": "Plane-wave PAW DFT in VASP 6.6.1, at Γ, in fixed periodic cells with one neutral molecule or atom of the gas. The learned potential PET-MAD-S 1.6, with D3, proposed the sites and paths, and chose the optimiser's steps. Any structure here was then relaxed on r²SCAN+rVV10's own forces, with a cutoff of 400 eV and VASP's standard PAW datasets for most non-metals. Those settings also gave the vibrations, and leave multiple bonds such as N₂'s about 1% too long. Energies are single points at those structures, with more accurate datasets and a cutoff of 600 eV, in r²SCAN+rVV10, rev-vdW-DF2, PBE0-D3(BJ) and r²SCAN. The last lacks long-range dispersion, and any of them may prefer another site or path than the first's. Spin is assumed to be absent. Energies have no zero-point or thermal term, unless they say so.", "cells": "The film is modelled by 6 periodic cells, with no surface, which were chosen from 8 for a low energy and a wide gap. First the learned potential PET-MAD-S 1.6 quenched them from the melt at a median of about 50 K/ps, with springs to keep hot anions from pairing. r²SCAN, in an earlier build of our DFT code, then aged each by keeping whichever of over 100 local disturbances lowered it, and r²SCAN+rVV10 relaxed it to zero stress. This case tried 5 of them, with their atoms relaxed again in VASP.", "check_against_measurements": "This case has no verdict of its own. r²SCAN+rVV10's medians, with zero-point energy, were compared with measurements by marks that were set beforehand. For He, Ne, H₂, O₂, Ar and N₂ in plain, melt-quenched amorphous SiO₂ they're 0.07 eV from silica glass's heats of solution on average, and five bind too strongly. That passes the mark of 0.1 eV, but is 64% of their mean size, so it shows little more than that they're small. SiO₂ of ordinary density that was built by bond switching does the same.", "known_errors": "These are in r²SCAN+rVV10, with percentages of the values' mean size. A case's cells scatter by 0.12 eV (33%) on average, as a standard deviation, so a median of five is itself rough. In cells of 22 films, nearly all of light elements, eight k-points, relaxing at the final settings, or single points in a second code (our DFT code) each moved the value by at most 0.006 eV (under 2%) on average, as did eight copies of the cell with one molecule, in the learned potential. A harder search from another seed found a site more than 0.05 eV lower in 1 of 30 cells, by 0.38 eV (57% of that one).", "film_alone": {"atoms_in_a_cell": {"Ga": 42, "O": 63}, "density_g_per_cm3": 5.38, "median_gap_at_Γ_eV": {"r²SCAN+rVV10": 2.44, "rev-vdW-DF2": 1.9, "PBE0-D3(BJ)": 4.38, "r²SCAN": 2.48}}, "definitions": "A cell's energy of solution is that of moving one molecule or atom from the vacuum to the lowest site found in that cell, and is negative where it binds. The gas has to stay whole, with no new covalent bond, though it may bind to a metal's ion, and H₂O, NH₃, HF and H₂ to any cation. The potential relaxed it from dozens of starts in each cell, and r²SCAN+rVV10 from the lowest few of those. A real film also has rare sites that cells so small lack, which could hold the first of a gas more tightly. The gas's vibrations are harmonic, with the film held. One whose force constant is negative or under 0.05 eV/Å² is listed as soft, and is raised to that wherever it's used. The film's strain energy is that of its atoms as they stand, with the gas taken away, minus the relaxed film's. Two of the film's atoms count as bonded up to 0.33 Å beyond their covalent radii's sum, but not a metal to a metal, Si or Ge, nor two cations that only share an edge. A bond is listed as broken or made only if their distance also changes by more than 0.5 Å.", "cells_with_a_value": 5, "doubts": ["Some of these results are doubtful; see the notes after them."], "free_gas_in_r²SCAN+rVV10": {"bonds_Å": [0.742], "wavenumbers_per_cm": [4400]}, "median_energy_of_solution_eV": {"r²SCAN+rVV10": 0.06, "rev-vdW-DF2": 0.15, "PBE0-D3(BJ)": 0.04, "r²SCAN": 0.19}, "methods_with_dispersion_agree": {"on_the_sign": true, "spread_eV": 0.11, "as_a_percent_of_r²SCAN+rVV10's": 183}, "r²SCAN+rVV10's_median_with_the_gas's_zero-point_energy_eV": 0.19, "by_cell": {"cell 1": {"energy_above_the_free_gas_eV": {"r²SCAN+rVV10": -0.12, "rev-vdW-DF2": -0.07, "PBE0-D3(BJ)": -0.13, "r²SCAN": 0.0}, "r²SCAN+rVV10": {"zero-point_energy_above_the_free_gas's_eV": 0.1, "gas's_wavenumbers_per_cm": [230, 310, 350, 400, 490, 4260], "gas's_bonds_Å": [0.751], "nearest_contacts_Å": "H···O 2.35, H···O 2.54, H···O 2.64, H···O 2.70, H···O 2.82, H···Ga 2.91", "gas's_Bader_charge": -0.01, "from_its_centre_to_the_untouched_film's_nearest_atom_Å": 2.66, "film's_largest_move_Å": "O 0.04", "film's_strain_energy_eV": 0.01, "film's_bonds_changed": "none", "gas's_atoms_from_its_centre_Å": "H 0.26 0.13 0.23; H -0.26 -0.13 -0.23", "film's_atoms_within_4_Å_of_that_centre": "O -2.34 -0.62 -1.20; O 0.95 2.29 1.39; O 1.62 -2.33 0.28; O 0.75 -1.50 -2.34; O 1.20 2.17 -1.63; O 2.03 -0.20 2.17; Ga -3.07 0.61 -0.12; Ga 2.27 -1.72 -1.33; O -2.43 1.27 1.55; Ga -0.71 2.04 2.31; O -0.78 0.27 3.08; Ga 0.66 -0.76 3.26; Ga 1.03 3.35 -0.16; Ga -2.82 -2.19 -0.42; O -3.01 -1.65 1.39; O 3.41 -0.31 -1.43; Ga 2.86 1.37 -2.10; Ga 2.62 1.68 2.21; Ga 2.68 -2.03 1.86; Ga -0.33 -3.06 -2.31; Ga 0.33 2.08 -3.28; O -1.56 -3.45 -1.00"}}, "cell 2": {"energy_above_the_free_gas_eV": {"r²SCAN+rVV10": 0.03, "rev-vdW-DF2": 0.13, "PBE0-D3(BJ)": 0.01, "r²SCAN": 0.16}, "r²SCAN+rVV10": {"zero-point_energy_above_the_free_gas's_eV": 0.11, "gas's_wavenumbers_per_cm": [200, 360, 370, 430, 510, 4320], "gas's_bonds_Å": [0.748], "nearest_contacts_Å": "H···O 2.29, H···O 2.36, H···O 2.45, H···O 2.54, H···Ga 2.66, H···O 2.71", "gas's_Bader_charge": 0.0, "from_its_centre_to_the_untouched_film's_nearest_atom_Å": 2.44, "film's_largest_move_Å": "O 0.19", "film's_strain_energy_eV": 0.04, "film's_bonds_changed": "none", "gas's_atoms_from_its_centre_Å": "H -0.30 0.08 0.21; H 0.30 -0.08 -0.21", "film's_atoms_within_4_Å_of_that_centre": "O 2.50 0.57 0.36; O -1.22 1.55 1.71; O 0.03 0.46 -2.59; Ga -1.28 -2.39 0.12; O -1.71 -1.48 1.64; O 0.54 -2.76 0.11; Ga -1.77 -0.29 -2.37; O -2.27 -1.60 -1.17; O 0.31 2.99 -0.75; Ga -0.46 2.21 -2.16; O 1.07 -1.63 2.49; Ga -2.52 0.18 1.94; Ga -0.69 3.06 0.77; O -2.23 1.53 -1.99; O 2.37 -1.46 -1.97; O -3.41 0.45 0.29; Ga 1.07 -0.80 -3.32; Ga 1.26 -2.98 -1.56; Ga -0.12 1.55 3.27; O 0.05 -2.30 -2.80; O 1.16 2.79 2.01; Ga 2.70 2.26 1.10; Ga 3.44 -0.71 1.32; Ga 3.49 0.10 -1.39; Ga -0.72 -1.82 3.23; O -1.37 -0.02 3.68; Ga 1.60 -3.25 1.67"}}, "cell 3": {"energy_above_the_free_gas_eV": {"r²SCAN+rVV10": 0.23, "rev-vdW-DF2": 0.27, "PBE0-D3(BJ)": 0.26, "r²SCAN": 0.37}, "r²SCAN+rVV10": {"zero-point_energy_above_the_free_gas's_eV": 0.14, "gas's_wavenumbers_per_cm": [270, 380, 510, 580, 690, 4300], "gas's_bonds_Å": [0.748], "nearest_contacts_Å": "H···Ga 2.37, H···O 2.37, H···O 2.38, H···O 2.44, H···O 2.46, H···O 2.46", "gas's_Bader_charge": 0.0, "from_its_centre_to_the_untouched_film's_nearest_atom_Å": 2.35, "film's_largest_move_Å": "Ga 0.27", "film's_strain_energy_eV": 0.05, "film's_bonds_changed": {"made": {"Ga–O": 1}}, "gas's_atoms_from_its_centre_Å": "H -0.07 0.05 -0.36; H 0.07 -0.05 0.36", "film's_atoms_within_4_Å_of_that_centre": "Ga -0.79 2.16 0.44; O -2.28 0.92 0.27; O -1.40 -1.95 -0.79; O 2.29 0.12 -1.18; O 1.67 -1.66 1.09; O -0.75 -0.76 2.47; Ga 2.73 -0.24 0.58; Ga -2.67 -0.84 -0.21; O 0.30 0.58 -2.74; O 0.94 2.64 -0.29; O -0.01 1.83 2.17; Ga 1.49 1.80 -1.83; Ga 1.42 -0.87 -2.47; Ga 0.16 -2.35 2.20; O 1.12 -2.55 -1.84; O -1.50 2.74 -1.34; O 2.78 1.37 1.41; Ga 1.49 -3.07 -0.11; Ga 0.22 0.51 3.52; O 0.06 -3.65 0.87; Ga -2.57 -0.46 2.83; Ga 1.86 3.14 1.30; O -3.43 -1.39 1.46"}}, "cell 4": {"energy_above_the_free_gas_eV": {"r²SCAN+rVV10": 0.06, "rev-vdW-DF2": 0.15, "PBE0-D3(BJ)": 0.04, "r²SCAN": 0.19}, "r²SCAN+rVV10": {"zero-point_energy_above_the_free_gas's_eV": 0.13, "gas's_wavenumbers_per_cm": [340, 410, 450, 470, 570, 4300], "gas's_bonds_Å": [0.749], "nearest_contacts_Å": "H···O 2.16, H···O 2.25, H···O 2.52, H···O 2.68, H···O 2.72, H···O 2.76", "gas's_Bader_charge": -0.01, "from_its_centre_to_the_untouched_film's_nearest_atom_Å": 2.41, "film's_largest_move_Å": "O 0.10", "film's_strain_energy_eV": 0.04, "film's_bonds_changed": "none", "gas's_atoms_from_its_centre_Å": "H 0.31 -0.13 0.16; H -0.31 0.13 -0.16", "film's_atoms_within_4_Å_of_that_centre": "O 1.54 -1.31 1.49; O -0.98 0.08 -2.31; O 0.50 2.68 -0.33; O -1.13 1.34 2.13; O -1.34 -2.37 -0.66; O -2.83 0.11 0.02; O 2.16 0.70 -1.72; Ga 0.08 -1.62 2.55; Ga -0.44 2.77 1.24; Ga 2.22 2.07 -0.49; Ga 0.73 0.57 -2.94; O -1.70 -1.39 2.20; Ga -0.78 -1.82 -2.46; Ga -2.65 0.24 1.88; O 2.59 1.61 1.22; Ga 2.17 0.29 2.48; Ga -2.99 -1.90 0.12; O 0.62 0.01 3.52; O 0.95 -1.37 -3.28; Ga -1.95 1.61 -2.75; O -2.04 2.86 -1.31; Ga 2.48 -2.79 0.89; Ga -0.45 -3.84 0.12; O -0.12 2.37 -3.10; O 3.52 -1.76 -0.37; Ga 3.58 -0.47 -1.69"}}, "cell 5": {"energy_above_the_free_gas_eV": {"r²SCAN+rVV10": 0.26, "rev-vdW-DF2": 0.37, "PBE0-D3(BJ)": 0.22, "r²SCAN": 0.39}, "r²SCAN+rVV10": {"zero-point_energy_above_the_free_gas's_eV": 0.14, "gas's_wavenumbers_per_cm": [250, 360, 460, 560, 670, 4350], "gas's_bonds_Å": [0.745], "nearest_contacts_Å": "H···O 2.18, H···O 2.36, H···O 2.38, H···O 2.45, H···O 2.49, H···Ga 2.54", "gas's_Bader_charge": -0.01, "from_its_centre_to_the_untouched_film's_nearest_atom_Å": 2.31, "film's_largest_move_Å": "O 0.20", "film's_strain_energy_eV": 0.07, "film's_bonds_changed": "none", "gas's_atoms_from_its_centre_Å": "H -0.24 0.21 0.20; H 0.24 -0.21 -0.20", "film's_atoms_within_4_Å_of_that_centre": "O -1.13 0.99 -1.99; O 0.77 -0.25 2.39; Ga -0.20 -1.73 1.84; O -1.99 1.23 0.99; O 2.52 0.39 0.12; O -0.14 -1.83 -1.87; O -2.02 -1.41 1.43; O 0.70 -2.71 0.66; Ga -1.61 -0.80 -2.27; Ga -2.51 1.43 -0.77; Ga 2.56 -0.26 1.88; O -3.04 -0.39 -1.19; Ga -0.05 -3.39 -0.82; O 1.23 0.49 -3.28; Ga 3.39 -1.03 -0.66; Ga -2.72 0.10 2.36; O 2.17 2.28 1.76; Ga 0.02 1.92 -3.08; Ga 1.28 -1.43 -3.10; O -0.75 3.56 0.49; Ga 2.99 2.20 0.04; Ga -1.69 2.77 1.94; Ga 0.17 1.26 3.58; Ga 0.92 3.65 1.34"}}}, "notes_on_the_results": {"doubts": ["The gas broke up or bonded to the film in 42 of the learned potential's 1268 relaxations to a site. Those runs are left out. Many starts force it into tight places, so that share isn't a likelihood. Such a reaction could hold it more tightly, or carry it through in another form.", "In cell 5, 2 of r²SCAN+rVV10's relaxations to a site didn't converge, so a lower site may have been missed."]}, "run_times": ["r²SCAN+rVV10 relaxation and vibrations of the free gas, in VASP (2 atoms): 198 s on 16 vCPUs (AMD EPYC).", "single points in r²SCAN+rVV10, then rev-vdW-DF2, then r²SCAN, then PBE0-D3(BJ), in VASP, 16 runs (2 to 107 atoms): 162 to 3,820 s each on 16 vCPUs (AMD EPYC, Intel Xeon).", "r²SCAN+rVV10 relaxation of the film alone, in VASP, 9 runs (105 atoms): 362 to 1,476 s each on 16 vCPUs (AMD EPYC, Intel Xeon).", "the search for sites and paths with the learned potential PET-MAD-S 1.6, 5 runs (107 atoms): 2,947 to 8,712 s each on 16 vCPUs (AMD EPYC, Intel Xeon).", "r²SCAN+rVV10 relaxation of the gas at a site, in VASP, 18 runs (107 atoms): 326 to 1,609 s each on 16 vCPUs (AMD EPYC, Intel Xeon).", "r²SCAN+rVV10 search for the saddle at a top, in VASP, 28 runs (107 atoms): 534 to 1,401 s each on 16 vCPUs (AMD EPYC, Intel Xeon).", "r²SCAN+rVV10 relaxations from both sides of the highest top, in VASP, 5 runs (107 atoms): 1,860 to 4,666 s each on 16 vCPUs (AMD EPYC).", "single points in r²SCAN+rVV10, in VASP, 10 runs (105 atoms): 405 to 1,244 s each on 16 vCPUs (AMD EPYC, Intel Xeon).", "r²SCAN+rVV10 vibrations of the gas in the held film, in VASP, 10 runs (107 atoms): 969 to 1,873 s each on 16 vCPUs (AMD EPYC, Intel Xeon)."]}